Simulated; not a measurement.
{"formula": "SCl2", "space_group": "P2_12_12_1", "property": "refractive index and optical absorption", "method": {"name": "r²SCAN+rVV10 by independent particles, moved to HSE06's gap, without excitons, local fields, phonons or spin–orbit coupling", "program": "dft", "known_error": "In our tests on three crystals of molecules or rare-gas atoms the refractive index was 6 to 9% too high, partly because their relaxed cells are denser than the measured ones."}, "notes": ["Local fields, which are strong in a molecule or a molecular ion, would lower the index most along its bonds, and can halve the birefringence.", "The onsets rest on HSE06's gap, which is too narrow in such crystals, and leave out excitons, which lower a real edge and so take back much of that error, or reverse it. In our two tests, that gap lay 0.3 and 0.4 eV above the measured edge of absorption.", "Coordinates of k are in the reciprocal axes of the conventional cell.", "The remaining notes are on the crystal's structure and ground state.", "In a crystal of molecules, the gap in r²SCAN+rVV10 was typically 35 to 45% narrower than by G₀W₀ in our tests."], "values": {"refractive_index_at_long_wavelengths": 2.02, "electronic_permittivity": 4.07, "refractive_index_at_589_nm": 2.12, "refractive_index_at_589_nm_by_polarisation": {"along a": 1.83, "along b": 2.24, "along c": 2.25}, "birefringence_at_long_wavelengths": 0.358, "birefringence_at_589_nm": 0.425, "abbe_number": 12, "onset_of_direct_absorption_at_1_per_μm_eV": 3.34, "onset_above_band_gap_eV": 0.08, "onset_of_direct_absorption_at_10_per_μm_eV": 3.47, "direct_absorption_at_589_nm_per_μm": 0, "efficiency_of_an_ideal_solar_cell_0.5_μm_thick_by_direct_absorption_percent": 2.0}, "structure": {"cell": {"a": 3.936, "b": 9.079, "c": 16.91}, "sites": [["S", "4a", 0.129, 0.2088, 0.3553], ["S", "4a", 0.2343, 0.3031, 0.8096], ["Cl", "4a", 0.0289, 0.2974, 0.921], ["Cl", "4a", 0.0229, 0.5199, 0.0917], ["Cl", "4a", 0.0587, 0.4983, 0.7669], ["Cl", "4a", 0.0686, 0.8646, 0.0733]], "relaxed_in": "r²SCAN+rVV10", "starting_structure": "a measured one from the Crystallography Open Database"}, "ground_state": {"method": "r²SCAN+rVV10", "program": "dft", "energy_above_hull_meV_per_atom": 61, "magnetic_order": "none"}, "notes_on_the_results": {"notes": ["Every transition is moved up by 1.00 eV, which makes the least direct gap 3.31 eV, as in HSE06. The band gap in HSE06 is 3.25 eV, and without phonons nothing is absorbed between the two.", "The transition across r²SCAN+rVV10's least direct gap, at a point near k = (0.09, 0, 0), is weak: its Kane energy 2|p|²/m is 0.03 eV, as a mean over polarisations (0.09 along a, 0.00 along b and 0.00 along c). That is summed over the 2 transitions within about 0.03 eV of the lowest. The first transition at that point whose mean Kane energy is 1 eV or more lies 2.45 eV higher.", "The polarisations' onsets lie close together: their spread, from where one reaches 1 per μm to where all do, is 0.02 eV.", "Up to 10 eV, the mean ε₂, smoothed by 0.1 eV, has peaks of 3.9 at 3.6 eV, 3.8 at 4.2 eV, 4.2 at 6.7 eV and 2.8 at 8.8 eV.", "The remaining notes are on the crystal's structure and ground state.", "Its volume ends 6% smaller than in the measured structure from which it began. The calculation leaves out thermal and zero-point expansion."]}, "run_times": {"this_property": ["HSE06 single point with band energies (24 atoms, 24 k-points, bands at 5 k-points): 51 s on 32 vCPUs (Intel Xeon).", "r²SCAN+rVV10 single point with independent-particle optics (24 atoms, 36 k-points, 18-point k-mesh for the optics, 190 bands, k·p interpolation between the k-points): 3.4 min on 4 vCPUs (Intel Xeon).", "r²SCAN+rVV10 single point with independent-particle optics (24 atoms, 36 k-points, 1 k-point for the optics, 42 empty bands): 33 s on 16 vCPUs (Intel Xeon).", "Together these used 50 vCPU-minutes."]}}